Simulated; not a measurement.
{"formula": "Rb2AgAmBr6", "space_group": "C2/m", "property": "magnetic ground state among collinear orders", "method": {"name": "r²SCAN+rVV10", "program": "dft", "known_error": "On compounds of Ce, Yb and the actinides in our tests, it told rightly whether a magnet has a net moment or is an antiferromagnet in 29 of 41, and gave moments to 30 of 43 that have no magnetic order."}, "notes": ["The moments are spins alone, and a site's is that within a sphere whose radius is about 0.4 of its atom's shortest bond.", "A label such as Br1 counts that element's sites, in the structure's order.", "The values with spin–orbit coupling rest on a further run, with no atom moved and the spins started along c. All the others leave it out.", "Nearly all the compounds of Am from which the hull is built are copies of like elements' compounds, so a missing competing phase is likelier than usual.", "A partly filled 5f shell has several states in r²SCAN, and a calculation can end in one that is up to 0.1 eV per atom above the lowest, with another gap and another ranking of the magnetic orders. An order of the 5f electrons can distort a crystal far more here than it really does: in our tests it strained a cubic one by 3.5%. In our tests against measurement, r²SCAN bound trivalent americium too weakly, by about 0.8 eV for each Am atom, and tetravalent by 0.4. So it can make americium divalent where it really isn't.", "The moments on americium are the spins alone, without the orbital moment. In trivalent americium, the usual kind, the orbital moment cancels the spin, so americium may really have no moment.", "r²SCAN puts the filled 5f levels of americium too high and the empty ones too low, so the real gap may be much wider than r²SCAN's, as it was by 1.5 to 2 eV in our tests of three dioxides.", "The ground state's two gaps alone don't show whether spin–orbit coupling has inverted the bands."], "caution": "Some of these results are doubtful; see the notes after them.", "structure": {"cell": {"a": 13.36, "b": 7.833, "c": 8.035, "beta": 125.54}, "sites": [["Rb", "4i", 0.2492, 0, 0.7393], ["Ag", "2a", 0, 0, 0], ["Am", "2d", 0, 0.5, 0.5], ["Br", "4i", 0.2493, 0, 0.1604], ["Br", "8j", 0.045, 0.2451, 0.2966]], "relaxed_in": "r²SCAN+rVV10", "starting_structure": "a guess, made by putting other elements into another crystal's structure, with its cell estimated from like compounds, by learned potentials and a fit to DFT's volumes"}, "values": {"magnetic_order": "ferromagnetic", "kind_of_order_is_decided_in_this_method": false, "net_moment_μB_per_formula_unit": 6.0, "magnetisation_T": 0.2, "site_moments_μB": {"Am": 5.87, "Br1": -0.03}, "with_spin_orbit": {"sizes_of_spin_moments_μB": {"Am": 5.67}, "net_spin_moment_μB_per_formula_unit": 5.85}, "without_it_on_the_same_k_points": {"sizes_of_spin_moments_μB": {"Am": 5.87}, "net_spin_moment_μB_per_formula_unit": 6.0}, "list_of_orders_from_another_structure_or_filling": [{"order": "spins opposed in 7/12 of the Am–Am pairs at 7.91 Å", "energy_meV_per_magnetic_atom": -80}, {"order": "spins opposed in half of the Am–Am pairs at 7.91 Å", "energy_meV_per_magnetic_atom": -7.4}, {"order": "spins opposed in 2/3 of the Am–Am pairs at 7.91 Å", "energy_meV_per_magnetic_atom": -5.2}, {"order": "parallel spins", "energy_meV_per_magnetic_atom": 0}]}, "ground_state": {"method": "r²SCAN+rVV10", "program": "dft", "energy_above_hull_meV_per_atom": 42}, "notes_on_the_results": {"notes": ["By their coarse meshes of k-points, the list's energies can be several meV off.", "The crystal's relaxation began in space group Fm-3m with 10 atoms in the primitive cell, and didn't keep that symmetry.", "The magnetic order is undecided, since an order that lay near or below parallel spins in rougher runs has no final run on this structure. The values are for the lowest that has one.", "This is the lowest state found from eight collinear starts. The list's distances and energies, per Am, are from rougher runs with fewer k-points, on the structure to which parallel spins first relaxed. With the two compared states relaxed and with the full k-points, the best other state lies 3.2 meV per Am higher.", "Parallel spins gain 285 meV per Am on leaving the crystal's symmetry, under which the electrons share a degenerate level's orbitals equally. That comes from filling some of those orbitals rather than others, together with the distortion, and mostly from the filling if the atoms hardly move.", "Spin–orbit coupling, which the search of orders leaves out, splits an f shell's levels by itself, so the real crystal may gain nothing by distorting.", "Another order, which lay 7.4 meV per Am below parallel spins in the rougher runs, has no final run on this state's structure. So their lead may be smaller.", "The list is from before parallel spins gained 285 meV per Am, so its differences hold much of that gain, and aren't couplings of the spins."]}}